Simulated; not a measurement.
{"formula": "Cu3SbSe4", "space_group": "I-42m", "property": "the elastic constants, and the bulk, shear and Young's moduli", "method": {"name": "small strains, starting from the crystal as relaxed in BLYP", "program": "our DFT code", "run_in": "BLYP", "as_run": ["Our DFT code strained the relaxed crystal, in BLYP."], "in_general": "The cell is strained slightly along each independent direction, its atoms are relaxed, and the elastic constants are read from the stresses, in the ground state's own method and magnetic order. The moduli are Hill's means for a dense polycrystal at 0 K. They say how a perfect crystal gives at first, and nothing of when it yields or breaks. Our DFT code, VASP or ABINIT gives the forces and stresses, and our own scripts fit the constants to them. Outside our DFT code they also relax the atoms, and they correct VASP's stress for its cutoff."}, "notes": ["Our DFT code strained the relaxed crystal, in BLYP."], "structure": {"cell": {"a": 5.861, "c": 11.684}, "sites": [["Cu", "2a", 0, 0, 0], ["Cu", "4d", 0, 0.5, 0.25], ["Sb", "2b", 0, 0, 0.5], ["Se", "8i", 0.2325, 0.2325, 0.134]], "relaxed_in": "BLYP", "starting_structure": "a measured one from the Crystallography Open Database"}, "values": {"bulk_modulus_in_GPa": 48, "shear_modulus_in_GPa": 19, "Young's_modulus_in_GPa": 50}, "notes_on_the_results": {"notes": ["Elastic constants in GPa (atoms relaxed under strains of about 2%, x along a and y in the plane of a and b): C₁₁ = 65.7, C₁₂ = 39.2, C₁₃ = 39.1, C₃₃ = 64.5, C₄₄ = 25.1, C₆₆ = 23.5.", "A polycrystal, by Hill's mean: bulk modulus 47.9 GPa, shear modulus 19.1 GPa, Young's modulus 50.5 GPa, Poisson's ratio 0.32."]}, "run_times": {"this_calculation": ["Our DFT code, BLYP relaxation in a fixed cell for the elastic constants, 4 runs (8 atoms, 12×12×12 k-mesh): from 75 s (5 steps) to 3.4 min (6 steps) on 16 vCPUs, summing to 9.1 min."]}}